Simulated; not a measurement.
{"formula": "MgCl2·12H2O", "space_group": "P2_1/c", "property": "refractive index and optical absorption", "method": {"name": "r²SCAN+rVV10 by independent particles, moved to HSE06's gap, without excitons, local fields, phonons or spin–orbit coupling", "program": "dft", "known_error": "In our tests on three crystals of molecules or rare-gas atoms the refractive index was 6 to 9% too high, partly because their relaxed cells are denser than the measured ones."}, "notes": ["The onsets rest on HSE06's gap, which is too narrow in such crystals, and leave out excitons, which lower a real edge and so take back much of that error, or reverse it. In our two tests, that gap lay 0.3 and 0.4 eV above the measured edge of absorption.", "The remaining notes are on the crystal's structure and ground state.", "In a crystal of molecules, the gap in r²SCAN+rVV10 was typically 35 to 45% narrower than by G₀W₀ in our tests."], "structure": {"cell": {"a": 7.312, "b": 14.123, "c": 8.702, "beta": 117.63}, "sites": [["Mg", "2a", 0, 0, 0], ["O", "4e", 0.0247, 0.1269, 0.1266], ["O", "4e", 0.1428, 0.1504, 0.469], ["O", "4e", 0.1961, 0.0563, 0.9162], ["O", "4e", 0.2481, 0.5519, 0.7166], ["O", "4e", 0.3504, 0.0112, 0.6917], ["O", "4e", 0.4251, 0.2109, 0.0867], ["H", "4e", 0.0194, 0.1668, 0.4794], ["H", "4e", 0.0726, 0.1337, 0.2519], ["H", "4e", 0.0786, 0.6757, 0.4288], ["H", "4e", 0.2382, 0.2046, 0.5163], ["H", "4e", 0.2442, 0.5946, 0.8023], ["H", "4e", 0.252, 0.0307, 0.8423], ["H", "4e", 0.2824, 0.1104, 0.978], ["H", "4e", 0.2668, 0.0577, 0.6012], ["H", "4e", 0.3221, 0.5503, 0.1347], ["H", "4e", 0.3935, 0.5387, 0.749], ["H", "4e", 0.4741, 0.7346, 0.4483], ["H", "4e", 0.5035, 0.2043, 0.2126], ["Cl", "4e", 0.2702, 0.6916, 0.0167]], "relaxed_in": "r²SCAN+rVV10", "starting_structure": "a measured one from the Crystallography Open Database"}, "values": {"refractive_index_at_long_wavelengths": 1.42, "electronic_permittivity": 2.03, "refractive_index_at_589_nm": 1.43, "birefringence_at_long_wavelengths": 0.006, "birefringence_at_589_nm": 0.006, "abbe_number": 67, "onset_of_direct_absorption_at_1_per_μm_eV": 7.05, "onset_above_band_gap_eV": 0.11, "onset_of_direct_absorption_at_10_per_μm_eV": 7.84, "direct_absorption_at_589_nm_per_μm": 0, "efficiency_of_an_ideal_solar_cell_0.5_μm_thick_by_direct_absorption_percent": 0.0}, "ground_state": {"method": "r²SCAN+rVV10", "program": "dft", "energy_above_hull_meV_per_atom": 5, "magnetic_order": "none"}, "notes_on_the_results": {"notes": ["Every transition is moved up by 1.07 eV, which makes the least direct gap 6.96 eV, as in HSE06. The band gap in HSE06 is 6.93 eV, and without phonons nothing is absorbed between the two.", "The transition across r²SCAN+rVV10's least direct gap, at Γ, is weak: its Kane energy 2|p|²/m is 0.58 eV, as a mean over polarisations. The first transition at that point whose mean Kane energy is 1 eV or more lies 0.88 eV higher.", "Some polarisation reaches 1 per μm at 6.99 eV, and at 7.18 eV all of them do, a spread of 0.19 eV. The first polarisation lies at 16° from c and the last at 8° from a, 87° apart.", "Up to 14 eV, the mean ε₂, smoothed by 0.1 eV, has peaks of 1.8 at 10.5 eV and 2.2 at 11.9 eV."]}, "run_times": {"this_property": ["HSE06 single point with band energies (78 atoms, 10 k-points, bands at 6 k-points): 28 s on 32 vCPUs (AMD EPYC).", "r²SCAN+rVV10 single point with independent-particle optics (78 atoms, 20 k-points, 322 bands, k·p interpolation between the k-points): 80 s on 16 vCPUs (Intel Xeon).", "r²SCAN+rVV10 single point with independent-particle optics (78 atoms, 20 k-points, 1 k-point for the optics, 137 empty bands): 23 s on 16 vCPUs (AMD EPYC).", "Together these used 42 vCPU-minutes."]}}